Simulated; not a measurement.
{"formula": "K2CdSiO4", "space_group": "Pca2_1", "property": "Bader charges", "method": {"name": "r²SCAN, with Bader's analysis of the density", "program": "our DFT code", "known_error": "In our tests on over 100 crystals, our DFT code's and VASP's mean charges of an element differed by 0.01 e in the median, and by about 0.3 e at most, in perchlorates, where our DFT code's match a calculation with all the electrons."}, "notes": ["A Bader charge is not an oxidation state: in a salt it's usually smaller, and in an alloy it also counts how the atoms share the space.", "Our own script averages the atoms' charges, and gives any maximum of the density on a bond between two like atoms of a non-metal or metalloid to those atoms.", "The remaining notes are on the crystal's structure and ground state.", "The gap in r²SCAN is typically 20 to 30% too narrow, by our tests."], "structure": {"cell": {"a": 11.236, "b": 5.611, "c": 15.979}, "sites": [["K", "4a", 0.0089, 0.0162, 0], ["K", "4a", 0.0145, 0.5009, 0.3814], ["K", "4a", 0.2345, 0.5591, 0.7562], ["K", "4a", 0.2417, 0.0433, 0.6219], ["Cd", "4a", 0.0123, 0.5151, 0.1301], ["Cd", "4a", 0.243, 0.0413, 0.8776], ["Si", "4a", 0.0105, 0.0255, 0.251], ["Si", "4a", 0.233, 0.5195, 0.5093], ["O", "4a", -0.0068, 0.2649, 0.742], ["O", "4a", 0.0292, 0.8533, 0.6615], ["O", "4a", 0.0786, 0.8934, 0.8272], ["O", "4a", 0.1104, 0.3723, 0.5321], ["O", "4a", 0.1452, 0.1262, 0.2726], ["O", "4a", 0.184, 0.3454, 0.9509], ["O", "4a", 0.194, 0.7638, 0.4605], ["O", "4a", 0.1963, 0.5832, 0.0959]], "relaxed_in": "r²SCAN", "starting_structure": "a calculated one from the Materials Project"}, "values": {"mean_charges_e": {"K": 0.85, "Cd": 1.26, "Si": 3.29, "O": -1.56}, "mean_basin_volumes_Å3": {"K": 19.0, "Cd": 17.3, "Si": 2.9, "O": 17.0}}, "ground_state": {"method": "r²SCAN", "program": "our DFT code", "energy_above_hull_meV_per_atom": 1, "magnetic_order": "none"}, "run_times": {"this_property": ["Our DFT code, r²SCAN single point with Bader charges (64 atoms, 48 k-points): 2.1 min on 16 vCPUs (Intel Xeon)."]}}